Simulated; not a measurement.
{"formula": "Zn2PN3", "space_group": "Cmc2_1", "property": "effective masses", "method": {"name": "r²SCAN without spin–orbit coupling or phonons, as the bare bands' conductivity masses, averaged over each edge's carriers at 300 K", "program": "The DFT code and BoltzTraP2 26.3.1", "known_error": "In our tests against HSE06 with spin–orbit coupling, r²SCAN's mean masses were 8% off for the electrons of 12 semiconductors and 13% off for the holes of nine, which were mostly too light."}, "notes": ["A carrier's mass is the harmonic mean over directions.", "The distance to the next band is the least at one k-point, among the states within 0.1 eV of the edge.", "Coordinates of k are in the reciprocal axes of the conventional cell.", "The remaining notes are on the crystal's structure and ground state.", "The gap in r²SCAN is typically 20 to 30% too narrow, by our tests."], "structure": {"cell": {"a": 9.329, "b": 5.448, "c": 4.931}, "sites": [["Zn", "8b", 0.1649, 0.1593, 0], ["P", "4a", 0, 0.3401, 0.4871], ["N", "4a", 0, 0.3811, 0.8335], ["N", "8b", 0.1445, 0.1958, 0.4043]], "relaxed_in": "r²SCAN", "starting_structure": "a calculated one from the Materials Project"}, "values": {"electron_mass_mₑ": 0.34, "electron_masses_by_direction_mₑ": {"along c": 0.31, "along b": 0.33, "along a": 0.37}, "electron_density_of_states_mass_mₑ": 0.33, "effective_density_of_conduction_states_at_300_K_per_cm3": 4.8e+18, "conduction_bottom_at": "Γ", "distance_to_the_next_conduction_band_eV": 1.92, "hole_mass_mₑ": 0.9, "hole_masses_by_direction_mₑ": {"along a": 0.65, "along b": 0.78, "along c": 2.0}, "hole_density_of_states_mass_mₑ": 1.6, "effective_density_of_valence_states_at_300_K_per_cm3": 5e+19, "valence_top_at": "near k = (1, 0.32, 0)", "distance_to_the_next_valence_band_eV": 0.61}, "ground_state": {"method": "r²SCAN", "program": "dft", "energy_above_hull_meV_per_atom": 0, "magnetic_order": "none"}, "run_times": {"this_property": ["r²SCAN single point with band energies, 2 runs (12 atoms, 72 k-points): 4 s (bands at 1 k-point) and 11 s (bands at 84 k-points) on 4 vCPUs (AMD EPYC).", "r²SCAN single point with band energies, 4 runs (12 atoms, 72 k-points): from 8 s (bands at 286 k-points) to 24 s (bands at 320 k-points) on 16 vCPUs, summing to 51 s.", "BoltzTraP2, band interpolation and Boltzmann transport (12 atoms, 3 bands, 576 irreducible k-points): 10 s on 4 vCPUs (AMD EPYC).", "Together these used 15 vCPU-minutes."]}}